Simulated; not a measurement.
{"formula": "RuOsP4", "space_group": "P2/m", "property": "refractive index and optical absorption", "method": {"name": "r²SCAN by independent particles, moved to HSE06's gap, without excitons, local fields, phonons or spin–orbit coupling", "program": "dft", "known_error": "In our tests on 54 crystals with direct gaps over 1.2 eV, it missed the refractive index measured below the gap by 3% on average, while Abbe numbers were about a quarter too high, and absorption near the edge was often only half the measured."}, "notes": ["If p, d or f levels of Os form a band edge, spin–orbit coupling mixes them, which can brighten a weak or forbidden transition, though not one that parity forbids, and can shrink the spread between polarisations.", "The onsets share the error of HSE06's gap. In our tests on 13 compounds of Ru, Rh or Os without moments, to which it gave under 2.3 eV, HSE06's gap was always wider than the measured one, by 0.35 eV on average.", "Coordinates of k are in the reciprocal axes of the conventional cell."], "caution": "Some of these results are doubtful; see the notes after them.", "structure": {"cell": {"a": 5.108, "b": 2.922, "c": 5.906, "beta": 90.06}, "sites": [["Ru", "1a", 0, 0, 0], ["Os", "1h", 0.5, 0.5, 0.5], ["P", "2m", 0.1628, 0, 0.6272], ["P", "2n", 0.3367, 0.5, 0.1264]], "relaxed_in": "r²SCAN", "starting_structure": "a calculated one from the Open Quantum Materials Database"}, "values": {"refractive_index_at_long_wavelengths": 3.85, "electronic_permittivity": 14.8, "refractive_index_at_589_nm": 4.51, "refractive_index_at_589_nm_by_polarisation": {"along b": 4.1, "at 41° from c": 4.63, "at 41° from a": 4.78}, "birefringence_at_long_wavelengths": 0.378, "birefringence_at_589_nm": 0.682, "abbe_number": null, "onset_of_direct_absorption_at_1_per_μm_eV": 1.82, "onset_above_band_gap_eV": 0.64, "onset_of_direct_absorption_at_10_per_μm_eV": 2.29, "direct_absorption_at_589_nm_per_μm": 7.3, "efficiency_of_an_ideal_solar_cell_0.5_μm_thick_by_direct_absorption_percent": 15.1}, "ground_state": {"method": "r²SCAN", "program": "dft", "energy_above_hull_meV_per_atom": 0, "magnetic_order": "none"}, "notes_on_the_results": {"notes": ["Every transition is moved up by 0.61 eV, which makes the least direct gap 1.81 eV, as in HSE06. The band gap in HSE06 is 1.18 eV, and without phonons nothing is absorbed between the two.", "The transition across r²SCAN's least direct gap, at a point near k = (0.01, 0.22, −0.25), is weak: its Kane energy 2|p|²/m is 0.46 eV, as a mean over polarisations. The first transition at that point whose mean Kane energy is 1 eV or more lies 1.72 eV higher.", "Some polarisation reaches 1 per μm at 1.81 eV, and at 2.15 eV all of them do, a spread of 0.33 eV. The first polarisation lies at 4° from c and the last along a, 84° apart.", "Up to 9 eV, the mean ε₂, smoothed by 0.1 eV, has a peak of 26 at 4.9 eV.", "Light of 589 nm lies above the direct gap, so the index there is the real part of a complex one, which we haven't tested and which can change fast with the wavelength. The mean index rises by 0.0621 from 656 to 486 nm, for an Abbe number of 56.6, which doesn't count, since the crystal absorbs at or near those wavelengths.", "Sunlight (AM1.5G) offers 41.1 mA/cm² above the band gap of 1.18 eV, of which a film 500 nm thick on a mirror, with no reflection at its front, absorbs 19.0 by direct transitions. With only the radiative loss of a perfect absorber with that gap, a film's efficiency would be 15.1%. With so indirect a gap a real film also absorbs with a phonon's help, as silicon does, and could be far more efficient.", "The remaining notes are on the crystal's structure and ground state.", "At its size, the gap in r²SCAN is typically 20 to 40% too narrow, by our tests, and can be under half the real one."]}, "run_times": {"this_property": ["HSE06 single point with band energies (6 atoms, 180 k-points, bands at 12 k-points): 11 s on 16 vCPUs (AMD EPYC).", "r²SCAN single point with independent-particle optics (6 atoms, 360 k-points, 180-point k-mesh for the optics, 56 bands, k·p interpolation between the k-points): 32 s on 4 vCPUs (Intel Xeon).", "r²SCAN single point with independent-particle optics (6 atoms, 360 k-points, 1 k-point for the optics, 19 empty bands): 19 s on 4 vCPUs (Intel Xeon).", "Together these used 6.3 vCPU-minutes."]}}